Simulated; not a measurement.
{"material": "amorphous Ca₀.₆Hf₀.₄O₁.₄ on 4H-SiC", "family": "amorphous insulators on GaN and silicon carbide", "design": {"channel": "4H-SiC", "host": "Ca", "guest": "Hf", "share": 0.4, "nitrogen": 0}, "what": "one cell of amorphous Ca₀.₆Hf₀.₄O₁.₄", "formula": "Ca27Hf18O63", "method": "Quenched from the melt with the learned potential PET-MAD, which also gave the vibrations, and relaxed with its cell in r²SCAN (our DFT code). The gap with vibrations is from one snapshot, so its difference from the gap at rest is noisy. A gap is at Γ. It passes over one filled level for every 20 anions, and up to as many empty ones that are spread over fewer than ten atoms. The optical permittivity is from r²SCAN in VASP.", "check_against_measurements": {"summary": "Barriers for holes were compared with 18 photoemission values from three groups, mostly of simple oxides on GaN. A change of insulator within one group's values was 0.63 eV off, against 1.03 eV for predicting no change, but among the metal oxides alone it was hardly better than predicting no change. Barriers for electrons failed the same check (1.6 eV off, no better than no change), and oxynitrides, the interface's own dipole and the other properties are unchecked.", "properties": {"barrier for holes": {"bar": "missed, with an error in a change of 0.63 eV, where 0.5 was allowed and predicting no change gives 1.03", "least_change_taken_as_resolved": "0.65 eV"}}, "failed": {"barrier for electrons": "an error in a change of 1.63 eV, against a bar of 0.50 and 1.60 for predicting no change"}}, "known_limit": "Against 12 measured cases on GaN and SiC, ten of this method's conduction edges were within about 0.8 eV, as often high as low. MgO's was about 3 eV too low, and that of an oxide of Al and Ti 1.5 eV too high. So a change in the barrier for electrons between insulators was no better than predicting none.", "caveats": ["By our own rule, a cell is partly crystallised if its cations' strongest Bragg peak is over half a perfect crystal's. Glassy ones have 0.15 to 0.4 of it, and some lie between.", "The hybrid's gaps of these glasses can miss those of real films by about 2 eV either way. Silica's is 9.9 eV against a measured 8.9 (Afanas'ev and Stesmans, 2000), and MgO's barriers on GaN are 2.3 eV for holes and 0.1 for electrons, against a measured 1.2 and 2.8 (Supardan and colleagues, 2019)."], "quench_ps": 14.4, "partly_crystallised": false, "density_g_cm3": 5.177, "optical_permittivity_zz": 3.261, "gap_ev": {"r2scan": 3.716, "hse06": 4.633, "dielectric_dependent_pbe0": 5.854, "dielectric_dependent_pbe0_with_vibrations": 5.896}, "cations": {"Ca": {"anions_around": 5.667, "median_bond_angstrom": 2.341}, "Hf": {"anions_around": 5.556, "median_bond_angstrom": 2.064}}, "largest_force_left_ev_angstrom": 0.042, "structure_from_learned_potential": {"lattice_angstrom": [[11.928, 0.0, 0.0], [0.0, 11.928, 0.0], [0.0, 0.0, 11.928]], "sites_fractional": [["O", 0.1879, 0.2312, 0.2066], ["O", 0.3189, 0.7896, 0.5197], ["O", 0.7539, 0.0709, 0.1327], ["Hf", 0.1812, 0.2771, 0.0404], ["O", 0.6787, 0.1592, 0.6837], ["O", 0.4471, 0.2285, 0.2331], ["Hf", 0.6378, 0.9567, 0.0981], ["Hf", 0.2876, 0.5909, 0.2275], ["Ca", 0.1509, 0.0477, 0.2316], ["O", 0.0505, 0.175, 0.0127], ["Ca", 0.5362, 0.6853, 0.0467], ["O", 0.6808, 0.906, 0.9266], ["O", 0.2827, 0.2697, 0.4239], ["Hf", 0.6359, 0.4858, 0.9034], ["Hf", 0.3179, 0.3291, 0.271], ["O", 0.9912, 0.5752, 0.6245], ["Ca", 0.0864, 0.8824, 0.6779], ["Hf", 0.2822, 0.0998, 0.7655], ["O", 0.6109, 0.3114, 0.8979], ["O", 0.4084, 0.5748, 0.1102], ["Ca", 0.2375, 0.0927, 0.4883], ["Ca", 0.6916, 0.8402, 0.3388], ["Ca", 0.0616, 0.2932, 0.35], ["Hf", 0.6245, 0.8057, 0.8041], ["O", 0.3407, 0.3413, 0.0714], ["O", 0.6894, 0.3254, 0.2314], ["Ca", 0.2976, 0.5127, 0.9716], ["O", 0.8225, 0.1095, 0.8986], ["O", 0.8855, 0.5006, 0.1027], ["O", 0.1567, 0.656, 0.3454], ["Ca", 0.3876, 0.1434, 0.0699], ["O", 0.4624, 0.7532, 0.7302], ["O", 0.119, 0.3976, 0.5465], ["O", 0.0894, 0.8808, 0.481], ["Hf", 0.291, 0.3674, 0.5717], ["O", 0.4429, 0.8268, 0.9667], ["Ca", 0.9401, 0.4217, 0.9406], ["O", 0.449, 0.1342, 0.7693], ["O", 0.7837, 0.4717, 0.8266], ["Ca", 0.7254, 0.1293, 0.3213], ["O", 0.5925, 0.9846, 0.2577], ["O", 0.1168, 0.4194, 0.0125], ["O", 0.9782, 0.721, 0.0545], ["Hf", 0.3357, 0.8076, 0.8458], ["Ca", 0.8687, 0.9233, 0.8673], ["Ca", 0.1231, 0.0092, 0.9603], ["Ca", 0.5297, 0.433, 0.1817], ["O", 0.1963, 0.6392, 0.084], ["O", 0.4009, 0.4797, 0.3092], ["O", 0.2685, 0.1926, 0.9078], ["Hf", 0.0945, 0.6998, 0.9313], ["O", 0.7946, 0.9796, 0.4315], ["Ca", 0.3776, 0.5755, 0.7163], ["Ca", 0.0318, 0.1681, 0.6648], ["O", 0.9733, 0.9883, 0.2805], ["O", 0.9351, 0.9978, 0.624], ["O", 0.9213, 0.2204, 0.2215], ["Hf", 0.2179, 0.8149, 0.3801], ["O", 0.1996, 0.839, 0.9431], ["O", 0.4479, 0.3115, 0.626], ["O", 0.9793, 0.3308, 0.7559], ["O", 0.2801, 0.9759, 0.3488], ["Ca", 0.8747, 0.6431, 0.7551], ["Ca", 0.7931, 0.6619, 0.1027], ["O", 0.9461, 0.4396, 0.3188], ["O", 0.7686, 0.809, 0.7279], ["O", 0.2577, 0.6593, 0.8387], ["O", 0.2318, 0.1977, 0.6454], ["O", 0.1901, 0.4496, 0.2524], ["Hf", 0.8452, 0.368, 0.1987], ["O", 0.2465, 0.4267, 0.7348], ["Ca", 0.7837, 0.2744, 0.7995], ["Hf", 0.8938, 0.1345, 0.0545], ["O", 0.3092, 0.928, 0.7296], ["O", 0.4708, 0.4972, 0.859], ["Hf", 0.5299, 0.1676, 0.6047], ["O", 0.003, 0.7905, 0.8217], ["O", 0.649, 0.661, 0.8835], ["O", 0.3522, 0.739, 0.2855], ["Hf", 0.448, 0.8779, 0.5953], ["Ca", 0.0445, 0.5468, 0.4491], ["O", 0.5755, 0.9409, 0.7016], ["O", 0.4181, 0.0407, 0.5479], ["Ca", 0.4273, 0.3157, 0.8268], ["O", 0.8271, 0.2924, 0.0334], ["Ca", 0.4332, 0.6517, 0.4406], ["O", 0.8604, 0.7646, 0.2548], ["O", 0.0489, 0.1352, 0.4634], ["O", 0.9522, 0.9621, 0.0431], ["O", 0.259, 0.0195, 0.0872], ["O", 0.1354, 0.8468, 0.2208], ["Ca", 0.2954, 0.8408, 0.1141], ["Ca", 0.0452, 0.5538, 0.1746], ["Hf", 0.9745, 0.8531, 0.177], ["Ca", 0.6486, 0.2332, 0.0668], ["O", 0.5522, 0.8082, 0.486], ["Ca", 0.6122, 0.0755, 0.8449], ["O", 0.5479, 0.0762, 0.0227], ["Hf", 0.0755, 0.4572, 0.7077], ["O", 0.5929, 0.1566, 0.454], ["O", 0.6528, 0.7925, 0.144], ["O", 0.0363, 0.561, 0.8479], ["Hf", 0.9637, 0.9918, 0.4498], ["Ca", 0.7442, 0.978, 0.6114], ["O", 0.6456, 0.5203, 0.0642], ["Ca", 0.4594, 0.0706, 0.35], ["O", 0.3515, 0.5176, 0.5435], ["O", 0.1199, 0.0418, 0.7756]]}, "structure_after_r2scan": {"lattice_angstrom": [[11.822, -0.236, -0.21], [-0.236, 11.937, -0.053], [-0.21, -0.053, 12.063]], "sites_fractional": [["O", 0.1851, 0.2416, 0.2213], ["O", 0.3007, 0.7896, 0.5262], ["O", 0.7356, 0.0445, 0.1427], ["Hf", 0.2101, 0.24, 0.0501], ["O", 0.679, 0.1697, 0.6822], ["O", 0.4032, 0.1882, 0.3187], ["Hf", 0.6072, 0.9405, 0.0708], ["Hf", 0.3018, 0.5854, 0.2043], ["Ca", 0.1525, 0.0565, 0.2354], ["O", 0.058, 0.152, 0.0506], ["Ca", 0.5374, 0.674, 0.01], ["O", 0.6738, 0.9003, 0.908], ["O", 0.2561, 0.3146, 0.4321], ["Hf", 0.6508, 0.4838, 0.8901], ["Hf", 0.3241, 0.3322, 0.2845], ["O", 0.9797, 0.5725, 0.6472], ["Ca", 0.0421, 0.888, 0.6643], ["Hf", 0.2799, 0.1, 0.7543], ["O", 0.6219, 0.3141, 0.8863], ["O", 0.4085, 0.5658, 0.084], ["Ca", 0.2647, 0.1268, 0.4595], ["Ca", 0.7084, 0.8389, 0.2996], ["Ca", 0.0677, 0.3068, 0.3545], ["Hf", 0.6413, 0.8061, 0.7768], ["O", 0.3729, 0.308, 0.1114], ["O", 0.6763, 0.316, 0.2089], ["Ca", 0.2745, 0.507, 0.9476], ["O", 0.8053, 0.1132, 0.9232], ["O", 0.8951, 0.4963, 0.1138], ["O", 0.1138, 0.6636, 0.3672], ["Ca", 0.4299, 0.1264, 0.1411], ["O", 0.4638, 0.7631, 0.7431], ["O", 0.106, 0.4004, 0.5653], ["O", 0.063, 0.8823, 0.4672], ["Hf", 0.2867, 0.3796, 0.5833], ["O", 0.4543, 0.8418, 0.9922], ["Ca", 0.9665, 0.411, 0.9634], ["O", 0.4522, 0.1402, 0.7556], ["O", 0.8081, 0.4667, 0.8404], ["Ca", 0.716, 0.1397, 0.3148], ["O", 0.5126, 0.9602, 0.2047], ["O", 0.1505, 0.3758, 0.9947], ["O", 0.9764, 0.721, 0.0502], ["Hf", 0.3428, 0.8221, 0.8673], ["Ca", 0.8628, 0.9401, 0.8689], ["Ca", 0.1227, 0.0082, 0.9508], ["Ca", 0.5291, 0.4336, 0.1546], ["O", 0.1882, 0.6296, 0.08], ["O", 0.4199, 0.4859, 0.2953], ["O", 0.2716, 0.1839, 0.8957], ["Hf", 0.1026, 0.708, 0.9414], ["O", 0.7894, 0.9809, 0.3989], ["Ca", 0.3794, 0.5892, 0.7251], ["Ca", 0.0426, 0.1818, 0.6397], ["O", 0.965, 0.0037, 0.247], ["O", 0.9251, 0.0268, 0.5901], ["O", 0.8952, 0.2132, 0.2552], ["Hf", 0.1968, 0.8102, 0.3864], ["O", 0.214, 0.8492, 0.9665], ["O", 0.4483, 0.316, 0.6151], ["O", 0.9845, 0.3208, 0.7617], ["O", 0.2757, 0.9657, 0.3492], ["Ca", 0.877, 0.6454, 0.7765], ["Ca", 0.798, 0.6531, 0.0928], ["O", 0.9374, 0.4409, 0.3311], ["O", 0.7899, 0.8223, 0.7137], ["O", 0.267, 0.6735, 0.8508], ["O", 0.2364, 0.2041, 0.6363], ["O", 0.1972, 0.4619, 0.2504], ["Hf", 0.8407, 0.3654, 0.2051], ["O", 0.248, 0.438, 0.7465], ["Ca", 0.7987, 0.2709, 0.7995], ["Hf", 0.8998, 0.1141, 0.0974], ["O", 0.318, 0.9314, 0.7459], ["O", 0.48, 0.499, 0.8558], ["Hf", 0.5276, 0.172, 0.6028], ["O", 0.0113, 0.7994, 0.8302], ["O", 0.671, 0.6571, 0.8512], ["O", 0.3309, 0.7303, 0.2885], ["Hf", 0.4312, 0.881, 0.6079], ["Ca", 0.0185, 0.5476, 0.4727], ["O", 0.5833, 0.943, 0.6886], ["O", 0.4053, 0.0407, 0.5579], ["Ca", 0.4335, 0.3129, 0.8263], ["O", 0.8586, 0.28, 0.0579], ["Ca", 0.4201, 0.6585, 0.4414], ["O", 0.8643, 0.7583, 0.2468], ["O", 0.069, 0.1354, 0.4383], ["O", 0.9476, 0.9541, 0.0337], ["O", 0.2629, 0.0547, 0.0911], ["O", 0.1327, 0.8483, 0.2167], ["Ca", 0.3157, 0.8725, 0.1433], ["Ca", 0.0421, 0.5777, 0.2083], ["Hf", 0.9746, 0.8513, 0.166], ["Ca", 0.6763, 0.2181, 0.0354], ["O", 0.5257, 0.8307, 0.4824], ["Ca", 0.6107, 0.0738, 0.833], ["O", 0.5448, 0.0821, 0.0045], ["Hf", 0.0716, 0.4568, 0.7222], ["O", 0.6053, 0.1171, 0.466], ["O", 0.6561, 0.7838, 0.1222], ["O", 0.0554, 0.5589, 0.8667], ["Hf", 0.9603, 0.0045, 0.4265], ["Ca", 0.7297, 0.0021, 0.5757], ["O", 0.6534, 0.5243, 0.0472], ["Ca", 0.4665, 0.0001, 0.378], ["O", 0.3542, 0.5288, 0.5541], ["O", 0.1138, 0.0412, 0.7598]]}, "run_times": ["r²SCAN and HSE06 on the channel's crystal in our DFT code (8 atoms): 8 s on 16 vCPUs (Intel Xeon).", "melt, quench and vibrations of the glass with PET-MAD, 6 runs (108 atoms): 1,564 to 2,542 s each on 4 vCPUs (AMD EPYC).", "r²SCAN relaxation of the glass in our DFT code, 6 runs (108 atoms): 190 to 633 s each on 16 vCPUs (AMD EPYC, Intel Xeon).", "levels of the glass in our DFT code, once with HSE06 and twice with dielectric-dependent PBE0, 6 runs (108 atoms): 453 to 905 s each on 16 vCPUs (AMD EPYC, Intel Xeon).", "melt and quench of the insulator on the channel with PET-MAD, 10 runs (276 atoms): 727 to 1,948 s each on 16 vCPUs (AMD EPYC, Intel Xeon).", "r²SCAN relaxation of the stack in our DFT code, 10 runs (372 atoms): 219 to 561 s each on 16 vCPUs (AMD EPYC, Intel Xeon)."]}